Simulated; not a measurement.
{"formula": "RbInCrCl6", "space_group": "C2", "property": "refractive index and optical absorption", "method": {"name": "r²SCAN+U+rVV10 by independent particles, moved to HSE06's gap, without excitons, local fields, phonons or spin–orbit coupling", "program": "dft", "known_error": "We have no test on magnets, and in our tests on 54 other crystals with direct gaps over 1.2 eV, it missed the refractive index measured below the gap by 3% on average."}, "notes": ["In a magnet one shift for all transitions is crude, and those within an ion's own shell, which colour many such crystals, are missing.", "Spin–orbit coupling, which is left out, may change the gap and this spectrum.", "The onsets share the error of HSE06's gap. In our tests on 44 magnetic insulators of 3d metals, HSE06 missed the measured gap, mostly an edge of absorption, by 0.7 eV on average, and was usually too wide.", "The remaining notes are on the crystal's structure and ground state.", "In our tests on five chlorides and bromides, the gap in r²SCAN with a U was up to 1.5 eV too narrow.", "r²SCAN+U+rVV10 can choose the wrong magnetic order, or give one to a crystal that really has none."], "caution": "Some of these results are doubtful; see the notes after them.", "values": {"refractive_index_at_long_wavelengths": 1.68, "electronic_permittivity": 2.83, "refractive_index_at_589_nm": 1.71, "refractive_index_at_589_nm_by_polarisation": {"at 29° from c": 1.68, "at 32° from a": 1.72, "along b": 1.72}, "birefringence_at_long_wavelengths": 0.04, "birefringence_at_589_nm": 0.044, "abbe_number": 37, "onset_of_direct_absorption_at_1_per_μm_eV": 3.04, "onset_above_band_gap_eV": 0.02, "onset_of_direct_absorption_at_10_per_μm_eV": 4.75, "direct_absorption_at_589_nm_per_μm": 0, "efficiency_of_an_ideal_solar_cell_0.5_μm_thick_by_direct_absorption_percent": 0.7}, "structure": {"cell": {"a": 6.727, "b": 10.978, "c": 7.2, "beta": 93.04}, "sites": [["Rb", "2a", 0, 0, 0], ["In", "2b", 0, 0.3404, 0.5], ["Cr", "2b", 0, 0.6806, 0.5], ["Cl", "4c", 0.1287, 0.5203, 0.6991], ["Cl", "4c", 0.1767, 0.2003, 0.7201], ["Cl", "4c", 0.1836, 0.832, 0.6835]], "relaxed_in": "r²SCAN+U+rVV10 (U = 1 eV on Cr)", "starting_structure": "a calculated one from the Alexandria database"}, "ground_state": {"method": "r²SCAN+U+rVV10", "program": "dft", "energy_above_hull_meV_per_atom": 21, "magnetic_order": "antiferromagnetic"}, "notes_on_the_results": {"notes": ["Every transition is moved up by 1.34 eV, which makes the least direct gap 3.03 eV, as in HSE06. That is also its band gap, to within 0.02 eV.", "The transition across r²SCAN+U+rVV10's least direct gap is forbidden or nearly so: its Kane energy 2|p|²/m is under 0.01 eV. No transition at that point up to 3.0 eV higher has a mean Kane energy of 1 eV.", "Some polarisation reaches 1 per μm at 3.03 eV, but from 3.10 to 4.55 eV none does, and only at 4.69 eV do they all. The first polarisation lies at 11° from a and the last along c, 73° apart. In between, the strongest absorption falls back to 0.00 per μm, at 3.89 eV.", "Up to 10 eV, the mean ε₂, smoothed by 0.1 eV, has peaks of 0.37 at 4.8 eV, 1.8 at 7.2 eV and 4.1 at 8.6 eV.", "Sunlight (AM1.5G) offers 1.7 mA/cm² above the band gap of 3.02 eV, of which a film 500 nm thick on a mirror, with no reflection at its front, absorbs 0.3. With only the radiative loss of a perfect absorber with that gap, a film's efficiency would be 0.7%.", "A weaker band lies below the main absorption, and the onset at 1 per μm may be either's."]}, "run_times": {"this_property": ["HSE06 single point with band energies (18 atoms, 18 k-points, bands at 5 k-points, spin-polarised): 84 s on 16 vCPUs (Intel Xeon).", "r²SCAN+U+rVV10 single point with independent-particle optics (18 atoms, 80 k-points, 20-point k-mesh for the optics, 182 bands, k·p interpolation between the k-points, spin-polarised): 1.9 min on 16 vCPUs (Intel Xeon).", "r²SCAN+U+rVV10 single point with independent-particle optics (18 atoms, 80 k-points, 1 k-point for the optics, 44 empty bands, spin-polarised): 67 s on 16 vCPUs (Intel Xeon).", "Together these used 71 vCPU-minutes."]}}